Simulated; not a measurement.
{"formula": "InPO4", "space_group": "Cmcm", "property": "point defect", "of": {"defect": "Nd on In's site"}, "method": {"name": "HSE06 supercell at one k-point, with the atoms held where r²SCAN left them after a search in PBEsol, and corrected for its size, with the 4f electrons of Nd held in the core, as many as Nd³⁺ has", "program": "VASP 6.6.1, with our DFT code for the band gap and the permittivities, and pydefect 0.10.1 for the correction", "known_error": "This sort of defect wasn't checked systematically, but donors' levels deeper than 0.1 eV were 0.3 eV from measured ones on average, and anion vacancies' 0.5 eV; any level at which the 4f shell of Nd gains or loses an electron is missing, and so is any charge that needs one; it binds localised holes less deeply than our study in r²SCAN, by up to 2 eV in the widest gaps."}, "notes": ["Charges from +2 to −2 were calculated, in a supercell of 96 atoms whose images lie 10.7 Å apart. There, at one mean-value k-point, away from Γ, VASP relaxed 18 defect structures with PBEsol, and then, with r²SCAN, the best at each charge that the defect held. A relaxation stops, often at its first step in the second functional, once it is predicted to gain under 4 meV more in the first or 8 meV in the second, and that gain is counted. One that runs out of steps may have up to 50 meV left. The size correction (after Kumagai and Oba) uses a static permittivity of 6.1 to 11.8 by axis.", "An electron that might trap itself beside it wasn't sought.", "The remaining notes are on the crystal's structure and ground state.", "The gap in r²SCAN is typically 20 to 30% too narrow, by our tests."], "caution": "Some of these results are doubtful; see the notes after them.", "structure": {"cell": {"a": 5.334, "b": 8.029, "c": 6.813}, "sites": [["In", "4a", 0, 0, 0], ["P", "4c", 0, 0.3528, 0.25], ["O", "8f", 0, 0.2537, 0.0609], ["O", "8g", 0.239, 0.4666, 0.25]], "relaxed_in": "r²SCAN", "starting_structure": "a measured one from the Crystallography Open Database"}, "values": {"stable_charges": null, "transition_levels": null}, "ground_state": {"method": "r²SCAN", "program": "our DFT code", "energy_above_hull_meV_per_atom": 0, "magnetic_order": "none"}, "notes_on_the_results": {"notes": ["VASP then ran HSE06 on two of the defect's structures and on the perfect cell, with the atoms held. Those are the states that were stable in r²SCAN or might become so, and the hybrid hasn't tested any other charge. The valence-band top is the perfect cell's highest level, moved by r²SCAN's step from its k-point to the true top, and the gap of 4.5 eV is HSE06's by our DFT code.", "Its levels in HSE06 aren't settled, since the study in r²SCAN, with self-interaction taken out, traps a hole on it, and the hybrid binds it less than that study does, and by under 0.6 eV if at all, on a structure from that study.", "Counting from the valence-band top, the study from r²SCAN's energies, in the same gap, has (+1/0) at 0.85 eV. That study's energy at a charge of +1 isn't plain r²SCAN's, whose self-interaction tends to spread a carrier. The trapped hole's energy is taken from its orbital, as calculated in the same structure without that carrier.", "These further numbers aren't settled. By HSE06's own states, at +1 and 0, (+1/0) lies 0.03 eV inside the valence band, and the charge is 0 throughout the gap."]}, "run_times": {"this_property": ["Our DFT code, r²SCAN single point (12 atoms, 60 k-points): 4 s on 4 vCPUs (AMD EPYC).", "Our DFT code, HSE06 single point with band energies (12 atoms, 48 k-points, bands at 1 k-point): 19 s on 16 vCPUs (AMD EPYC).", "Our DFT code, r²SCAN single point with band energies (12 atoms, 180 k-points, bands at 4 k-points): 6 s on 4 vCPUs (AMD EPYC).", "Our DFT code, r²SCAN DFPT Γ-point phonons, permittivity and Born charges with their ground state (12 atoms, 60 k-points, further k-points of its own for the field's response): 15 s on 16 vCPUs (AMD EPYC).", "pydefect, finite-size charge corrections, 28 runs: 2 to 5 s each on 4 vCPUs (AMD EPYC), summing to 87 s.", "Its runs, timed or not, include those on the perfect crystal, and the semilocal search for the defect's structures."]}}